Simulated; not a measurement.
{"formula": "U2Tc3Si5", "space_group": "P4/mnc", "property": "magnetic ground state among collinear orders", "method": {"name": "r²SCAN", "program": "dft", "known_error": "On compounds of Ce, Yb and the actinides in our tests, it told rightly whether a magnet has a net moment or is an antiferromagnet in 29 of 41, and gave moments to 30 of 43 that have no magnetic order. Its competing phases and elements may have used any of our builds. Put on one zero, their energies agreed within 0.13 meV per atom in nine of ten, but about one magnetic run in fifty ended in another state."}, "notes": ["The moments are spins alone, and a site's is that within a sphere whose radius is about 0.4 of its atom's shortest bond.", "A label such as Tc1 counts that element's sites, in the structure's order.", "The values with spin–orbit coupling rest on a further run, with no atom moved and the spins started along c. All the others leave it out. A small change in an actinide's spin doesn't show that the coupling matters little.", "A partly filled 5f shell has several states in r²SCAN, and a calculation can end in one that is up to 0.1 eV per atom above the lowest, with another gap and another ranking of the magnetic orders. In our tests, r²SCAN's volumes for metals with moments on uranium ran from 4% too small to 7% too large.", "The moments on uranium are the spins alone, without the orbital moment, which opposes the spin and is usually as large or larger. The real moments on uranium, and their order, may be quite different, and in many such metals they vanish.", "DFT can miss strong correlation in the 5f bands of uranium, so the real states at the Fermi level may be quite different.", "r²SCAN can give a metal moments that are too large, or that the real one lacks, and can choose the wrong order."], "caution": "Some of these results are doubtful; see the notes after them.", "structure": {"cell": {"a": 10.987, "c": 5.453}, "sites": [["U", "8h", 0.0742, 0.2357, 0], ["Tc", "4d", 0, 0.5, 0.25], ["Tc", "8h", 0.3561, 0.6236, 0], ["Si", "4e", 0, 0, 0.2459], ["Si", "8g", 0.1725, 0.6725, 0.25], ["Si", "8h", 0.1848, 0.4762, 0]], "relaxed_in": "r²SCAN", "starting_structure": "a calculated one from the Materials Project"}, "values": {"magnetic_order": "antiferromagnetic", "kind_of_order_is_decided_in_this_method": false, "net_moment_μB_per_formula_unit": 0.0, "site_moments_μB": {"U": [2.05, -2.05], "Tc1": [0.28, -0.28], "Tc2": [0.12, -0.12]}, "with_spin_orbit": {"sizes_of_spin_moments_μB": {"U": 1.84, "Tc": {"from": 0.11, "to": 0.26}}}, "without_it_on_the_same_k_points": {"sizes_of_spin_moments_μB": {"U": 2.05, "Tc": {"from": 0.12, "to": 0.28}}}, "list_of_orders": [{"order": "the ground state's order (spins opposed in all of the U–U pairs at 3.84 Å and none at 4.02 Å)", "energy_meV_per_magnetic_atom": -3.3}, {"order": "parallel spins", "energy_meV_per_magnetic_atom": 0}, {"order": "spins opposed in none of the U–U pairs at 3.84 Å and all at 4.02 Å", "energy_meV_per_magnetic_atom": 1.3}, {"order": "spins opposed in half of the U–U pairs at 3.84 Å and half at 4.02 Å", "energy_meV_per_magnetic_atom": 6.6}]}, "ground_state": {"method": "r²SCAN", "program": "dft", "energy_above_hull_meV_per_atom": 0}, "notes_on_the_results": {"notes": ["By their coarse meshes of k-points, the list's energies can be several meV off.", "Learned potentials relaxed some other structures of this formula and put them higher, and DFT didn't calculate them, so one may still be lower.", "The magnetic order is undecided, since the lowest states are too close to rank with confidence. One of them has a net moment of 4.0 μB per formula unit, and the values are for another. Spins are opposed in all of the U–U pairs at 3.84 Å and in none at 4.02 Å. The spins form (110) layers 1.1 to 3.0 Å apart, two up and two down.", "This is the lowest state found from 38 collinear starts. The list's distances and energies, per U, are from rougher runs with fewer k-points, on the structure relaxed from parallel spins. With the two compared states relaxed and with the full k-points, this state lies 3.6 meV per U below parallel spins. The list leaves out further states, from +7.4 up."]}}